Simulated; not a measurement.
{"fragment": "Al(CH3)3", "formula": "AlC3H9", "covered_by": "I*, 10 in the cell, or 6.8 a nm²", "face": "θ-CuAl₂(001)", "about": "Part of a network of reactions for the thermal atomic layer deposition of CuAl2 on itself. The slab was cut from the crystal at rev-vdW-DF2's lattice (a = 6.044, c = 4.870 Å), and is 7.1 Å thick, with its lowest 55% of atoms held and Al outermost. In rev-vdW-DF2 it had the lowest surface energy of 29 endings of 9 low-index faces that aren't polar, each in its smallest cell, at chemical potentials midway between those of the film's equilibria with its two neighbouring solids. In rev-vdW-DF2's tests of this slab with Cl, CO and an adatom, a finer k-mesh than the energies' moved an energy of adsorption by up to 0.07 eV (5.8%), a wider cell (where the site was the same) by 0.02 eV (1.8%), and more held layers by 0.10 eV (8.0%), where the percentages are of those energies' mean size. The film is taken to be this form of the crystal, though it may grow in another, or be amorphous.", "method": "Plane-wave PAW DFT in our DFT code. rev-vdW-DF2 made the structures and vibrations, from starts that learned potentials proposed, and r²SCAN+rVV10, optB88-vdW and RPBE are single points on those structures. optB88-vdW is close kin to rev-vdW-DF2, so their agreement shows little. RPBE has no dispersion, so it binds large fragments too weakly, to the slab and to each other. A star marks what is adsorbed. Energies are electronic, with no zero-point energy unless they say so. PET-MAD ran with D3 dispersion. The slab is Al64Cu24, with its lowest 48 atoms held, in a cell of 1.46 nm² by 27.5 Å, with a dipole correction. Its k-mesh is 3×3 for structures and 3×3 for energies, which are extrapolated from a Gaussian smearing of 0.2 eV. Each energy had a search for lower electronic states. rev-vdW-DF2's also tested for a magnet, and the other methods have spin only where it found one. In a bond or a structure the slab's atoms are marked (s) and the layer's (l), and z is from the slab's highest atom under the layer alone. Atoms count as bonded within 1.22 times the sum of their covalent radii plus 0.1 Å, and hollows of different stacking aren't told apart. Wavenumbers are with the slab held still, so by the reduced mass the stretch of a bond to one of its atoms is too low, by up to about half where that atom is much the lighter. The layer is held still too, so the stretch of a heavy atom's bond to one of its light atoms can be several times too low. The layer's copies are spectators, and whatever the equation names is added to them. Every structure has that same count, which stay whole on the slab but are arranged anew, and its energy is taken against the layer alone, as its own search arranged it, which needn't be the lowest way. What is added can squeeze the spectators into the rest of a small cell, which can cost more than on a wide face at this coverage. Only a metal atom that is added, bare or in a complex, may bond to spectators, and not if one of its ligands is their like. Any other bond to one counts as another species, and so as another step. Whether such a layer would form, or last at a process's temperature, isn't tested here.", "the_layer_alone_in_rev-vdW-DF2": {"copies_by_their_bonds": {"I to 1 Al": 5, "I to 2 Al": 3, "I to 3 Al": 2}}, "known_errors": ["Against 9 binding energies of H, O and small molecules on Ru, Rh and Ir, derived from measurements, the mean absolute error was 0.33 eV (29% of the mean size) in rev-vdW-DF2, 0.49 (43%) in r²SCAN+rVV10, 0.33 (29%) in optB88-vdW and 0.29 (25%) in RPBE. In rev-vdW-DF2, all of them were too strong. RPBE's error is mostly that of NH₃ and two alkanes, which it binds too weakly or not at all. In rev-vdW-DF2, 7 differences between them of over 0.2 eV (0.61 on average) were 25% off, and 100% had the right sign. So rev-vdW-DF2 missed our pass mark (0.2 eV and 25%, with differences under 50% off and 85% right in sign). Trends between faces are barely tested. No measured case had a halogen, a precursor or a large ligand, or was on Mo or a compound.", "In all 26 whole reactions that were checked against tabulated enthalpies (of metal halides, carbonyls and RuO₄), all four methods put the way from the gaseous precursor to the film too far uphill, by a mean 1.6 to 1.9 eV a molecule (47% to 57% of the mean size). Their spread doesn't show this error, and how it's shared among the steps is unknown.", "That check is of clean faces. Among spectators only two values were checked, water's binding among O on Ru and CO's barrier to burning among O on Rh (with 0.44 of a layer, against the measured 0.5), and the mean absolute error was 0.18 eV (20% of the mean size) in rev-vdW-DF2, 0.33 (37%) in r²SCAN+rVV10, 0.18 (21%) in optB88-vdW and 0.27 (30%) in RPBE. These are too few for a pass.", "A lower arrangement may exist. A fragment that is no step's reactant has seldom had such a start.", "Of 161 random states and tops on covered faces, a search twice as long from another seed found one lower by over 0.1 eV for 29 (18%), by 1.12 eV at most, and only a higher one for 25. It found one for 1 of the 2 that had none.", "In 14 random cases with no spin in the narrower cells, VASP's r²SCAN+rVV10 gave the saddles' heights over their two ends within 0.008 eV of this program's on average (1.0% of their mean size), and 0.04 eV at worst."], "search": "The learned potential PET-MAD relaxed 112 starts, and then 96 changes to the lowest. The starts brought the free molecule down onto the layer or into a hole in it, or took its poses from the clean face, so a lower form may lie behind a barrier. Some were set aside, as two spectators came within bonding distance (17 starts); a spectator rose out of contact with the slab (8 starts); it broke up (3 starts); one of the slab's atoms left its site (2 starts). Another learned potential relaxed the lowest again. DFT relaxed 5 of the proposed structures.", "reaction": "Al(CH3)3(g) → Al(CH3)3*", "its_energy_eV": {"covered": {"rev-vdW-DF2": -0.49, "r²SCAN+rVV10": -0.55, "optB88-vdW": -0.62, "RPBE": 0.14, "range": "0.76 eV, 169% of their mean size (0.13 eV without RPBE)", "signs": "differ, but only by RPBE's"}, "clean": {"rev-vdW-DF2": -0.98, "r²SCAN+rVV10": -1.14, "optB88-vdW": -1.03, "RPBE": -0.21}}, "rise_from_the_clean_face_eV": {"rev-vdW-DF2": 0.49, "r²SCAN+rVV10": 0.59, "optB88-vdW": 0.41, "RPBE": 0.35, "range": "0.24 eV, 52% of their mean size (0.18 eV without RPBE)", "signs": "agree"}, "in_rev-vdW-DF2": {"bonded": "it lies clear of the slab; Al to a spectator's I", "bonded_on_the_clean_face": "Al to 2 Al; C to 1 Al", "bonds_to_the_slab_Å": "none, and the nearest contact is 4.67 Å", "own_bonds_Å": {"Al1–C2": 1.98, "Al1–C6": 1.98, "Al1–C10": 1.98}, "bader_charge_e": -0.04, "bader_charges_e": {"Al1": 2.24, "C2": -0.71, "C6": -0.7, "C10": -0.71}, "work_function_eV": {"the_layer_alone": 4.96, "with_it": 5.22}, "wavenumbers_cm-1": "20 38 53 64 81 90 93 94 104 168 173 174 500 551 561 566 618 627 683 722 725 1170 1173 1176 1393 1397 1398 1401 1402 1409 2913 2915 2917 2976 2978 2979 2996 3000 3000", "to_the_nearest_spectators_Å": ["Al1–I(l) 3.09", "H8–I(l) 3.27", "H12–I(l) 3.43"], "structure_Å": "Al1 0.00 0.00 5.22; C2 -0.04 1.95 5.56; H3 -0.88 2.46 5.07; H4 -0.14 2.13 6.64; H5 0.90 2.45 5.24; C6 1.67 -0.97 5.65; H7 2.57 -0.39 5.38; H8 1.74 -1.95 5.16; H9 1.73 -1.15 6.74; C10 -1.68 -1.03 5.00; H11 -2.57 -0.38 4.94; H12 -1.65 -1.66 4.10; H13 -1.82 -1.71 5.85; I(l) 0.90 0.32 2.28; I(l) 0.80 -3.63 2.52; I(l) -2.88 -4.42 2.49"}, "notes": ["Al(CH3)3* is bound differently on the clean face (Al to 2 Al; C to 1 Al), so the two faces' values are of unlike states."], "notes_on_the_results": {"doubts": ["Al(CH3)3*, with the layer, moves an atom of the slab by about 0.76 Å, so it doesn't simply lie on the face as that was cut."]}, "run_times": ["a search for a fragment's layers with the learned potential PET-MAD (104 atoms): 2,103 s on 16 vCPUs (AMD EPYC).", "anneals by molecular dynamics, and relaxations with a learned potential, and not DFT (98 atoms): 121 s on one shared H100.", "relaxations with a learned potential, and not DFT, 2 runs (98 to 111 atoms): 1 to 2 s each on one shared H100.", "rev-vdW-DF2 relaxation of a slab in our DFT code, 9 runs (98 to 111 atoms): 152 to 1,363 s each on 16 vCPUs (AMD EPYC, Intel Xeon).", "rev-vdW-DF2 single point on a slab in our DFT code, with a search for lower electronic states, 4 runs (98 to 111 atoms): 47 to 475 s each on 16 vCPUs (AMD EPYC).", "a search for a fragment's poses with the learned potential PET-MAD (101 atoms): 683 s on 16 vCPUs (AMD EPYC).", "a search for a fragment's poses among spectators with the learned potential PET-MAD (111 atoms): 1,477 s on 16 vCPUs (Intel Xeon).", "r²SCAN+rVV10 single point on a slab in our DFT code, with a search for lower electronic states, 2 runs (98 to 111 atoms): 124 to 160 s each on 16 vCPUs (AMD EPYC).", "optB88-vdW single point on a slab in our DFT code, with a search for lower electronic states, 2 runs (98 to 111 atoms): 54 to 86 s each on 16 vCPUs (AMD EPYC).", "RPBE single point on a slab in our DFT code, with a search for lower electronic states, 2 runs (98 to 111 atoms): 41 to 144 s each on 16 vCPUs (AMD EPYC, Intel Xeon).", "rev-vdW-DF2 force constants of an adsorbate by finite differences in our DFT code, 3 runs (111 atoms): 687 to 1,065 s each on 16 vCPUs (AMD EPYC)."]}